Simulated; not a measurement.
{"formula": "SrS2", "space_group": "I4/mcm", "property": "large polarons", "method": {"name": "r²SCAN, by Fröhlich's model and Feynman's solution of it, from the band masses, the Born charges and the vibrations at Γ", "program": "our DFT code", "known_error": "In our tests on six simple semiconductors and halides, the electrons' coupling lay within 20% of the value that follows from measurements in five (listed by Devreese, arXiv:cond-mat/0004497) and was half of it in CuCl (whose measured phonon we took from memory), and holes, edges of d or f bands and compounds of Pb, Bi or Po weren't tested."}, "notes": ["Masses are in electron masses, at the polar phonons' energy from each band edge, and α is the Fröhlich coupling. The model leaves out short-range forces, which can trap a carrier whatever its α.", "Here k is in the reciprocal vectors of the cell that is given.", "The remaining notes are on the crystal's structure and ground state.", "The measured crystal that matches it was made under high pressure, and may be only metastable at normal pressure.", "The gap in r²SCAN is typically 20 to 30% too narrow, by our tests."], "caution": "The crystal's structure or ground state is in some doubt; see the notes after the results.", "values": {"electron_frohlich_coupling": 1.82, "electron_polaron_binding_meV": 52, "electron_polaron_mass_m_e": 0.86, "hole_frohlich_coupling": 1.73, "hole_polaron_binding_meV": 49, "hole_polaron_mass_m_e": 0.77, "mean_longitudinal_polar_phonon_meV": 28}, "structure": {"cell": {"a": 6.128, "c": 7.683}, "sites": [["Sr", "4a", 0, 0, 0.25], ["S", "8h", 0.1218, 0.6218, 0]], "relaxed_in": "r²SCAN", "starting_structure": "a measured one from the Crystallography Open Database"}, "ground_state": {"method": "r²SCAN", "program": "our DFT code", "energy_above_hull_meV_per_atom": 22, "magnetic_order": "none"}, "notes_on_the_results": {"notes": ["ε∞ is 4.94 and ε₀ is 9.42, and 1/ε∞ − 1/ε₀, as a mean over directions, is 0.0973. The longitudinal polar modes that screen most lie between 22 and 29 meV.", "Electrons, at a point near k = (0.28, 0.28, 0): the conductivity mass is 0.55, and α uses ⟨√m⟩² = 0.69. Summed over the polar modes, α is 1.82, and with a mean phonon of 28 meV the length √(ħ/2mω) is 14.0 Å. The polaron is bound by 52.2 meV, and its mass is 0.86. With the band's anisotropy, the coupling is taken to add to the polaron's mass as α = 2.28 would in a round band. By direction and band, the masses run from about 0.25 to 1.4 or more, so one mass stands for them only roughly.", "Holes, at the zone-boundary point k = (0, 0, 1): the conductivity mass is 0.53, and α uses ⟨√m⟩² = 0.61. Summed over the polar modes, α is 1.73, and with a mean phonon of 28 meV the length √(ħ/2mω) is 15.0 Å. The polaron is bound by 49.5 meV, and its mass is 0.77. With the band's anisotropy, the coupling is taken to add to the polaron's mass as α = 1.95 would in a round band. By direction and band, the masses run from about 0.38 to 2.2 or more, so one mass stands for them only roughly.", "The remaining notes are on the crystal's structure and ground state.", "Only estimates put some other structures of this formula higher, so one may still be lower. They rest partly on a stored DFT result in ABINIT's r²SCAN, shifted by a fit to the scale of our DFT code's r²SCAN, and partly on a structure that a learned potential relaxed, and DFT didn't."]}, "run_times": {"this_property": ["Our DFT code, r²SCAN DFPT Γ-point phonons, permittivity and Born charges with their ground state (6 atoms, 5×5×5 k-mesh, 5×5×5 k-mesh for the density and further k-points of its own for the field's response): 10 s on 16 vCPUs (AMD EPYC).", "Our DFT code, r²SCAN single point with band energies, 3 runs (6 atoms, 75 k-points): from 4 s (bands at 1 k-point) to 7 s (bands at 92 k-points) on 4 vCPUs (AMD EPYC), summing to 17 s.", "Together these used 3.8 vCPU-minutes."]}}